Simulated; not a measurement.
{"formula": "BaBiMgF7", "space_group": "P2_1/c", "property": "relaxed structure and formation energy", "method": {"name": "r²SCAN", "program": "dft", "known_error": "On oxides and halides in our tests, it missed measured formation enthalpies by 0.07 eV per atom and volumes by 1% on average. Its competing phases and elements may have used any of our builds. Put on one zero, their energies agreed within 0.13 meV per atom in nine of ten, but about one magnetic run in fifty ended in another state."}, "notes": ["The values with spin–orbit coupling rest on a further run, with no atom moved. All the others leave it out. In our tests on four compounds of Pb, formation energies lay 0.12 eV per atom below measured enthalpies on average without the coupling, and 0.03 below with it.", "The hull is built from a list of measured and predicted phases of these elements, in the same method. Most of those were relaxed by a learned potential and then loosely by DFT, which in a few left the potential's cell as it was.", "Without spin–orbit coupling, which lowers free atoms of Tl, Pb, Bi and Po, the cohesive energy is too high.", "A label such as F1 counts that element's sites, in the structure's order.", "The formation energy is relative to bcc Ba, rhombohedral Bi, hcp Mg and F₂ molecules.", "Our list of phases has no other structure of this formula, so none was compared.", "The relaxed crystal is itself among the listed phases, one from the Materials Project.", "Without spin–orbit coupling, the gap in r²SCAN of a compound of Pb, Bi or Po can be far wider than the real one, as it is in PbTe and Bi₂Te₃.", "With spin–orbit coupling a gap in r²SCAN is usually too narrow, so it needn't be nearer the real one than the gap without."], "caution": "Some of these results are doubtful; see the notes after them.", "values": {"formation_energy_eV_per_atom": -3.436, "energy_above_hull_meV_per_atom": 43, "cohesive_energy_eV_per_atom": 4.65, "band_gap_eV": 5.92, "gap_is_direct": false, "least_direct_gap_eV": 5.99, "density_g_per_cm3": 5.71, "volume_Å3_per_atom": 14.64, "magnetic_order": "none", "formation_energy_with_spin_orbit_eV_per_atom": -3.376, "band_gap_with_spin_orbit_eV": 4.98, "least_direct_gap_with_spin_orbit_eV": 4.98, "dimensions_of_bonding": 3, "is_polar": false, "nearest_neighbours_Å": {"Mg–F": 1.91, "Bi–F": 2.21, "Ba–F": 2.65}, "neighbours": {"Ba": "10 F at 2.65 to 3.13 Å [1 more F at 3.40 Å]", "Bi": "8 F at 2.21 to 2.89 Å [1 more F at 3.36 Å]", "Mg": "6 F at 1.91 to 2.03 Å [MgF₆ octahedron, angles 80 to 107°]", "F1 and F7": "1 Mg at 2.00 to 2.02 Å, 1 Bi at 2.29 to 2.31 Å and 2 Ba at 2.90 to 3.13 Å", "F2": "1 Mg at 1.91 Å and 2 Ba at 2.65 and 2.66 Å", "F3": "1 Mg at 2.03 Å, 2 Bi at 2.38 and 2.89 Å and 1 Ba at 2.78 Å", "F4": "1 Mg at 1.99 Å, 1 Bi at 2.32 Å and 1 Ba at 2.74 Å", "F5": "1 Mg at 2.00 Å and 2 Bi at 2.27 and 2.66 Å", "F6": "1 Bi at 2.21 Å and 2 Ba at 2.70 and 2.71 Å"}, "shortest_distances_of_other_pairs_Å": {"Bi–Mg": 3.36, "Ba–Mg": 3.82}, "lowest_mixture_of_other_formulas": [{"formula": "Ba4Bi3F17", "space_group": "P1", "share_of_atoms": 0.6, "formation_energy_eV_per_atom": -3.446, "structure_is_from": "the Materials Project"}, {"formula": "MgF2", "space_group": "P4_2/mnm", "share_of_atoms": 0.3, "formation_energy_eV_per_atom": -3.835, "structure_is_from": "the Materials Project"}, {"formula": "BiF3", "space_group": "Pnma", "share_of_atoms": 0.1, "formation_energy_eV_per_atom": -2.612, "structure_is_from": "the Materials Project"}], "energy_above_that_mixture_meV_per_atom": 43}, "structure": {"cell": {"a": 5.594, "b": 10.857, "c": 9.66, "beta": 93.52}, "sites": [["Ba", "4e", 0.2468, 0.1551, 0.0259], ["Bi", "4e", 0.2743, 0.5784, 0.1385], ["Mg", "4e", 0.207, 0.6481, 0.7938], ["F", "4e", -0.0036, 0.2099, 0.273], ["F", "4e", 0.091, 0.5504, 0.639], ["F", "4e", 0.0769, 0.1128, 0.591], ["F", "4e", 0.3177, 0.7292, 0.9709], ["F", "4e", 0.3536, 0.0018, 0.3848], ["F", "4e", 0.3961, 0.5197, 0.3502], ["F", "4e", 0.4781, 0.7507, 0.7255]], "relaxed_in": "r²SCAN", "before_relaxation": {"source": "a calculated one from the Materials Project", "space_group": "P2_1/c", "cell": {"a": 5.713, "b": 10.787, "c": 9.921, "beta": 91.43}, "sites": [["Ba", "4e", 0.2439, 0.1677, 0.0085], ["Bi", "4e", 0.277, 0.5853, 0.167], ["Mg", "4e", 0.1962, 0.6261, 0.8014], ["F", "4e", 0.0017, 0.2269, 0.2664], ["F", "4e", 0.057, 0.5276, 0.6516], ["F", "4e", 0.0994, 0.0985, 0.593], ["F", "4e", 0.2986, 0.7115, 0.9764], ["F", "4e", 0.3555, 0.0251, 0.3759], ["F", "4e", 0.4171, 0.5352, 0.3721], ["F", "4e", 0.465, 0.7259, 0.7252]]}}, "notes_on_the_results": {"notes": ["DFT reaches this structure both by itself and after a learned potential has taken the relaxation's first steps. No distortion of lower symmetry was looked for, except any that an order of spins or orbitals brings, so the crystal may be unstable against one.", "Through its 10 F, Ba shares edges with 4 Ba, 3 Bi and 3 Mg, and corners with 3 Bi and 2 Mg. Through its 8 F, Bi shares a face with 1 Mg, edges with 3 Ba, 2 Bi and 1 Mg, and corners with 3 Ba and 2 Mg. Through its 6 F, Mg shares a face with 1 Bi, edges with 3 Ba and 1 Bi, and corners with 2 Ba and 2 Bi.", "No moments survive from a start with parallel spins.", "The band gap is indirect, from the zone-boundary point k = (0.5, 0, 0) to the zone-boundary point k = (0.5, 0.5, 0). At their nearest, the two edges' k-points lie 0.29 Å⁻¹ apart. The least direct gap lies at a point near k = (0.5, 0.22, 0). Here k is in the reciprocal axes of the conventional cell.", "Its band edges weren't searched for again with spin–orbit coupling, so its gap with that may be too wide."]}, "run_times": {"relaxation_and_ground_state": ["The learned potential PET-MAD, first guess at the structure, which DFT may not use (40 atoms): 30 s on 4 vCPUs (AMD EPYC).", "r²SCAN single point, 3 runs (40 atoms): from 12 s (20 k-points, spin-polarised) to 50 s (72 k-points) on 16 vCPUs, summing to 79 s.", "r²SCAN single point (40 atoms, 12 k-points): 49 s on 4 vCPUs (Intel Xeon).", "r²SCAN relaxation, 2 runs (40 atoms): 14 s (12 k-points, 7 steps) and 16 s (20 k-points, 5 steps) on 16 vCPUs (AMD EPYC).", "r²SCAN single point with band energies, 3 runs (40 atoms, 20 k-points): from 19 s (bands at 9 k-points) to 48 s (bands at 75 k-points) on 16 vCPUs (Intel Xeon), summing to 1.8 min.", "r²SCAN+SOC single point with band energies (40 atoms, 12 k-points, bands at 15 k-points): 50 s on 16 vCPUs (Intel Xeon).", "Together these used 77 vCPU-minutes."]}}